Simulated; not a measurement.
{"formula": "Tl2OsBr2Cl4", "space_group": "C2/m", "property": "electric field gradients and quadrupole couplings", "method": {"name": "r²SCAN+rVV10", "program": "dft", "known_error": "These runs use the DFT code's usual PAW data, as the ground state did."}, "notes": ["The gradients are for atoms at rest. Vzz is the tensor's principal value of largest size. A coupling is the size of eQVzz/h, for the isotope's tabulated quadrupole moment Q (Stone, IAEA, INDC(NDS)-0833, 2021). A site's number counts its element's sites in the structure's order.", "Spin–orbit coupling is left out, which can move the gradients at and beside Tl and Os. In our tests it moved some heavy elements' by next to nothing, and Bi's in Bi₂Se₃ by over half.", "We haven't compared a gradient at Tl and Os with measurement, so the known error doesn't cover it.", "The gradients are those of the magnetic state, whose order, uneven filling of the orbitals or slight distortion can give a site a gradient or an asymmetry that the structure's symmetry forbids. Where it makes a site's atoms differ, the largest is given. An NQR line leaves out the hyperfine field of that order, which would split it.", "The gradient at Os depends on how its open d shell is filled, which spin–orbit coupling, left out here, can change. In our tests on four salts of Fe with nearly degenerate d orbitals, the splittings were mostly 1.6 to 3 times too large.", "The remaining notes are on the crystal's structure and ground state.", "Without a U, the gap in r²SCAN+rVV10 of a compound with moments on an open d shell can be several times too narrow.", "The magnetic orders were compared without spin–orbit coupling, which is strong on Os, and can change which is lowest.", "r²SCAN+rVV10 can choose the wrong magnetic order, or give one to a crystal that really has none."], "values": {"sites": {"Tl": {"Vzz_1e21_V_per_m2": 3.86, "asymmetry": 0.72}, "Os": {"Vzz_1e21_V_per_m2": 28.7, "asymmetry": 0.25, "Vzz_axis": "towards a neighbouring Cl", "isotope": "189Os", "quadrupole_coupling_size_MHz": 597, "highest_NQR_line_MHz": 302}, "Br": {"Vzz_1e21_V_per_m2": 32.4, "asymmetry": 0.22, "isotope": "79Br", "quadrupole_coupling_size_MHz": 242, "highest_NQR_line_MHz": 122}, "Cl1": {"Vzz_1e21_V_per_m2": 15.1, "asymmetry": 0.04, "isotope": "35Cl", "quadrupole_coupling_size_MHz": 29.7, "highest_NQR_line_MHz": 14.9}, "Cl2": {"Vzz_1e21_V_per_m2": 16.5, "asymmetry": 0.24, "isotope": "35Cl", "quadrupole_coupling_size_MHz": 32.5, "highest_NQR_line_MHz": 16.4}}}, "structure": {"cell": {"a": 10.057, "b": 10.277, "c": 6.854, "beta": 137.26}, "sites": [["Tl", "4h", 0, 0.2472, 0.5], ["Os", "2a", 0, 0, 0], ["Br", "4g", 0, 0.243, 0], ["Cl", "4i", 0.2227, 0, 0.4919], ["Cl", "4i", 0.2586, 0, 0.0511]], "relaxed_in": "r²SCAN+rVV10", "starting_structure": "a calculated one from the Alexandria database"}, "ground_state": {"method": "r²SCAN+rVV10", "program": "dft", "energy_above_hull_meV_per_atom": 3, "magnetic_order": "antiferromagnetic"}, "notes_on_the_results": {"notes": ["By Löwdin's projections in the DFT code, Os's d orbitals hold 6.43 electrons, and dxy + dx²−y² − (dxz + dyz)/2 − dz² is +0.65, with z along the axis of Vzz. These counts move charge from anions to cations, so they compare only between sites with like neighbours, and to about 0.03 electron. A positive imbalance makes Vzz more positive, but uneven p orbitals, which aren't counted, often outweigh it."]}, "run_times": {"this_property": ["r²SCAN+rVV10 single point with electric field gradients (18 atoms, 192 k-points, spin-polarised): 2.4 min on 16 vCPUs (Intel Xeon).", "r²SCAN+rVV10 single point (18 atoms, 192 k-points, spin-polarised): 4.2 min on 16 vCPUs (Intel Xeon).", "Together these used 1.8 vCPU-hours."]}}